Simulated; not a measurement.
{"formula": "TiW3N4", "space_group": "Pm-3m", "property": "dilute substitutional solute", "of": {"solute": "Te"}, "method": {"name": "r²SCAN supercell, relaxed in a fixed cell and corrected for its strain", "program": "dft", "known_error": "In pure non-magnetic metals, plain r²SCAN missed 22 measured heats of solution by 0.13 eV on average and up to 0.5, 32 changes of volume by 0.6 Å³ and up to 3.8, with transition metals' the worst, and 18 bindings with a vacancy by 0.07 eV and up to 0.2, and all three heats at saturation were 0.3 to 0.7 eV too high; no compound was checked."}, "notes": ["One atom of Te took the place of one of Ti or W or N in a supercell of 72 atoms that repeats every 9.6 Å, and the atoms were relaxed in the fixed cell. Each of four unlike sites was calculated.", "No site between the atoms was calculated. Each relaxation kept its starting symmetry, so a lower form with less would have been missed. Zero-point motion and the entropy of vibrations are left out.", "An element's sites are numbered in the order in which the structure lists them.", "The values leave out spin–orbit coupling."], "caution": "Some of these results are doubtful; see the notes after them.", "values": {"heat_of_solution_from_its_element_eV": null, "heat_of_solution_at_saturation_eV": null, "change_of_volume_Å3_per_solute_atom": null}, "structure": {"cell": {"a": 4.305}, "sites": [["Ti", "1a", 0, 0, 0], ["W", "3c", 0, 0.5, 0.5], ["N", "1b", 0.5, 0.5, 0.5], ["N", "3d", 0.5, 0, 0]], "relaxed_in": "r²SCAN", "starting_structure": "an ordered model of a disordered alloy, made by putting other elements into a structure from the Materials Project or the Crystallography Open Database and relaxing it with the learned potential PET-OMat"}, "ground_state": {"method": "r²SCAN", "program": "dft", "energy_above_hull_meV_per_atom": 534, "magnetic_order": "none"}, "notes_on_the_results": {"notes": ["With the Te on Ti, a check fails. The crystal itself has a lower form, into which the defect lets it relax. With the atom put back, the supercell of 72 atoms relaxes to 159 meV per atom under the crystal, or 11.47 eV in all. There N has moved furthest, by 0.47 Å, and to within 0.1 Å the space group is R-3. The electrons or holes that it frees crowd the bands of so small a supercell, which can make its energy far too high. With the Te on W, a check fails. The crystal itself has a lower form, into which the defect lets it relax. With the atom put back, the supercell of 72 atoms relaxes to 162 meV per atom under the crystal, or 11.69 eV in all. There N has moved furthest, by 0.41 Å, and to within 0.1 Å the space group is P-1. The electrons or holes that it frees crowd the bands of so small a supercell, which can make its energy far too high. So the numbers below are only as calculated, and none counts as a value.", "Its heat of solution on Ti is 4.27 eV, counted from trigonal Te (space group P3_121). By these energies the host can't form from its gas at 1000 K and 1 bar, so that is in the growth that needs the least of it, with a chemical potential, counted from the element at 0 K, of −2.92 eV for Ti, in equilibrium with elemental W and solid TiN from the Materials Project. It would be 5.13 eV on W, 5.65 eV on N1 and 6.40 eV on N2. At saturation the heat on Ti is 4.45 eV, with chemical potentials, counted from the elements at 0 K, of −0.18 eV for Te and −2.92 eV for Ti, in equilibrium with elemental W, solid TiN from the Materials Project and solid WTe₂ from the Materials Project. The higher that is, the less dissolves. The host lies 534 meV per atom above its competing phases, which set the chemical potentials. Its own atoms' are on average that much higher, and one element's may be several times that, which would shift the heats.", "Relaxing moves the nearest atoms: 6 N by 0.46 Å outwards on average. By the cell's stress and the host's bulk modulus, each atom of Te would swell the crystal by 13.2 Å³, or 132% of a mean atom's volume. For the fixed cell's strain, 0.18 eV has been taken off its energy there. For so large a misfit, larger cells changed the heats by up to 0.2 eV in our tests. No moment was put on the solute.", "With the Te on N1, a check fails. The crystal itself has a lower form, into which the defect lets it relax. With the atom put back, the supercell of 72 atoms relaxes to 159 meV per atom under the crystal, or 11.47 eV in all. There N has moved furthest, by 0.47 Å, and to within 0.1 Å the space group is R-3. With the Te on N2, a check fails. The crystal itself has a lower form, into which the defect lets it relax. With the atom put back, the supercell of 72 atoms relaxes to 162 meV per atom under the crystal, or 11.69 eV in all. There N has moved furthest, by 0.42 Å, and to within 0.1 Å the space group is P-1. The electrons or holes that it frees crowd the bands of so small a supercell, which can make its energy far too high. That bears on no value, but does on any figure above for that site or pair."]}, "run_times": {"this_property": ["Choice of a supercell: 3 s on 16 vCPUs (Intel Xeon).", "r²SCAN single point, 15 runs: from 24 s (8 atoms, 1,944 k-points) to 3.4 min (72 atoms, 6×6×6 k-mesh) on 16 vCPUs (AMD EPYC), summing to 23 min.", "r²SCAN relaxation in a fixed cell, 8 runs (72 atoms, 3×3×3 k-mesh): from 30 s (8 steps) to 2.9 min (16 steps) on 16 vCPUs (AMD EPYC), summing to 14 min.", "Together these used 9.7 vCPU-hours.", "Its runs, timed or not, include those on the perfect crystal, but not any shared ones behind its elements' energies and its competing phases."]}}